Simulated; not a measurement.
{"title": "On MgF₂(110), Hhfac hands one hfac to one Mg atom, and leaves with one of the surface's halogen atoms", "sort": "barrier of a ligand exchange", "process": "A model of a step in thermal atomic layer etching. Materials and reagents are varied systematically, so this pair needn't be a known or workable etch.", "equation": "F* + Hhfac → hfac* + HF", "notation": "A star marks what is bound to the surface. Each gas is the one written molecule, though some would condense or form dimers, as those of Al and Ga do strongly. hfac is hexafluoroacetylacetonate.", "surface": "MgF₂(110). The reacting atom is one of the top Mg atoms, chosen for its low coordination. It starts with 5 F as neighbours, of which no F is terminal. Only paths that hand the ligand to that atom were searched.", "series": [{"series": "On fluorides and fluorinated surfaces, Hhfac hands one hfac to a metal atom, and leaves with one of the surface's halogen atoms", "what_changes": "the surface", "here": "MgF₂(110)"}, {"series": "On the (110) face of a rutile difluoride, Hhfac hands one hfac to a metal atom, and leaves with one of the surface's halogen atoms", "what_changes": "the compound", "here": "MgF₂"}, {"series": "On MgF₂(110), HL hands one L to one Mg atom, and leaves with one of the surface's halogen atoms", "what_changes": "the ligand L", "here": "hfac"}], "method": {"slab": "The slab was cut from the crystal, at r²SCAN+rVV10's lattice, as a stoichiometric and nonpolar one whose ending the learned potential PET-MAD chose. Both its sides were relaxed in r²SCAN+rVV10 before its lowest atoms were held. For this record DFT relaxed all but the 40 held atoms of the slab's 144 (Mg₄₈F₉₆), in a periodic cell of 13.02 by 13.78 Å at 62° (1.58 nm²) that is 27.5 Å high.", "dft": "Plane-wave PAW DFT, with a cutoff of 570 eV (around which the plane waves fade out), the Γ point alone, Gaussian smearing of 0.02 eV and a dipole correction. Each gas is one molecule in a box, at the same cutoff. Structures were converged on r²SCAN+rVV10's own forces, to 0.03 eV/Å unless a doubt says otherwise, by our optimiser, in which a learned potential only chooses the next point. Each energy is then a single point with a search for lower electronic states, magnetic ones included. The values in HSE06-D3(BJ), rev-vdW-DF2, RPBE and ωB97M-V are such single points on r²SCAN+rVV10's structures, and not those methods' own minima or saddles. RPBE has no dispersion term, so can put a state that dispersion binds, as it does a large adsorbed molecule, far too high.", "search": "Paths were searched with the potential PET-MAD (PET-MAD-S 1.6, learned from r²SCAN without spin), with D3(BJ) added. From 32 choices of reacting atoms it relaxed 160 poses with the bonds half made, tried to climb from 32 of them to saddles, and drove the bonds from 20 other starts, and found 8 paths, repeats included. The choices were of these sorts: H goes to a bridging F that isn't bonded to that Mg atom; H goes to a bridging F of the same Mg atom. 2 of the lowest paths were then tried in DFT. The record gives one that runs downhill from the gas if there is one, and otherwise the lowest, preferring those without side reactions. Each saddle has a negative curvature in DFT, and was followed down on both sides. A lower path, or another reaction altogether, may exist. Any barrier between the gas and the path's start wasn't searched for in DFT. Where a path's products lie above its saddle, it was ranked mostly by their energy in the potential. The potential also searched for deeper bound states, from about 30 starts in which the ligand had already passed. By the potential, none was deep enough for its rise to the products to exceed the path's largest.", "zero_point_terms": "They are harmonic, from the vibrations of 7 atoms at and around the reacting bonds, with all the others held. None is given for a value whose free molecule isn't wholly among those atoms.", "warnings": "The optimiser's points go through the program's interface for dynamics, which can warn of a trajectory's energy whenever the search jumps to an unrelated structure. A real change of electronic state at a given structure shows against its single point, and is then listed as a doubt."}, "known_errors": ["This sort missed our check against the temperatures at which chlorosilanes begin to exchange Cl for F on fluoride powders, which tests only an order. Over 14 cases, the path's highest point over the free reagent in r²SCAN+rVV10 put 16 of 22 like pairs (73%) in the measured order, where the mark was 75% and chance gives 50%. No other reagent or sort of surface was tested. Si(CH₃)₄, which doesn't react, lay above SiCl₄ on 5 of the 5 fluorides that have both values, where the mark was 5 of 6. No single step's measured barrier was found.", "A search with twice the effort and another seed led DFT to a highest saddle or a product over 0.1 eV lower in 8 of 28 repeated cases (by up to 1.19 eV), and to another sort of outcome in 3. On bare oxides alone, it found a lower one in 4 of 7. A finer k-mesh changed 14 cases' energies by 0.003 eV on average (0.4% of their mean size), and by at most 0.01.", "Molecules and crystals passed our check of the changes between like cases, against measured or tabulated enthalpies, which include the vibrations that these energies lack. r²SCAN+rVV10's mean errors, with their shares of the enthalpies' mean size, were 0.17 eV (5%) for 19 sublimations of halides, 0.10 eV (9%) for 13 gaseous dimers and adducts, 0.31 eV (33%) for 9 gas reactions that each exchange two to four F for Cl (half of it from InF₃ alone) and 0.33 eV (35%) for 4 reactions that form gaseous acetylacetonates. In the first two groups its values mostly lie above the enthalpies. On r²SCAN+rVV10's structures the four shares were 4, 8, 50 and 52% in HSE06-D3(BJ); 11, 10, 39 and 46% in rev-vdW-DF2; 43, 42, 41 and 53% in RPBE; 4, 5, 35 and 24% in ωB97M-V.", "Energies are electronic ones, extrapolated to no smearing, with no zero-point, thermal or entropy terms and no spin–orbit coupling. They hold for this slab and coverage, and the slab's size wasn't varied for this case."], "doubts": ["Some of these results are doubtful; see the notes after them."], "reacting_bonds": {"site_and_mechanism": "H goes to a bridging F that isn't bonded to that Mg atom", "bonds_to_form": ["O146–Mg47", "H145–F130"], "bonds_to_break": ["H145–O158"], "bonds_free_to_break_or_stay": ["F130–Mg22", "F130–Mg24"]}, "outcome": "One saddle was found on the path. After that the atoms had to be dragged into the product's bonding, and fell out of it when they were let go, so the path's end is no minimum. The path's end lies 1.09 eV above the saddle, so the whole step needs more than its barrier. The step's largest rise is from intermediate 1 to the products apart.", "values": [{"quantity": "barrier, for a part of the step", "definition": "The energy of the saddle less that of the path's start.", "eV": {"r²SCAN+rVV10": 0.47, "HSE06-D3(BJ)": 0.4, "rev-vdW-DF2": 0.38, "RPBE": 0.31, "ωB97M-V": 0.4}, "agreement": "The slab's 4 methods with dispersion span 0.09 eV, or 19% of r²SCAN+rVV10's value.", "zero_point_term_to_add_eV": {"r²SCAN+rVV10": -0.02}}, {"quantity": "saddle's energy from the gas, for a part of the step", "definition": "The energy of the saddle less that of the reactants apart. It's negative where the saddle lies below the gas's level.", "eV": {"r²SCAN+rVV10": -0.99, "HSE06-D3(BJ)": -0.86, "rev-vdW-DF2": -0.77, "RPBE": 0.11, "ωB97M-V": -0.95}, "agreement": "The slab's 4 methods with dispersion agree on the sign, and span 0.22 eV, or 22% of r²SCAN+rVV10's value. RPBE, without dispersion, has the opposite sign to r²SCAN+rVV10."}, {"quantity": "largest rise", "definition": "Each method's own largest rise from one state to a later one, between the reactants and the products, among the states that it calculated. In r²SCAN+rVV10 it's from intermediate 1 to the products apart.", "eV": {"r²SCAN+rVV10": 1.73, "HSE06-D3(BJ)": 1.54, "rev-vdW-DF2": 1.57, "RPBE": 1.3, "ωB97M-V": 1.68}, "agreement": "The slab's 4 methods with dispersion span 0.19 eV, or 11% of r²SCAN+rVV10's value.", "zero_point_term_to_add_eV": {"r²SCAN+rVV10": -0.08}}, {"quantity": "adsorption energy", "definition": "The energy of intermediate 1 less that of the reactants apart. It's negative where the gas binds, before it reacts. Only places near the reacting sites were searched.", "eV": {"r²SCAN+rVV10": -1.56, "HSE06-D3(BJ)": -1.39, "rev-vdW-DF2": -1.24, "RPBE": -0.02, "ωB97M-V": -1.54}, "agreement": "The slab's 4 methods with dispersion agree on the sign, and span 0.32 eV, or 21% of r²SCAN+rVV10's value."}, {"quantity": "reaction energy", "definition": "The energy of the products apart less that of the reactants apart. It's negative where the step releases energy. The surface after was relaxed from this path's end, and may not be in its lowest form.", "eV": {"r²SCAN+rVV10": 0.17, "HSE06-D3(BJ)": 0.15, "rev-vdW-DF2": 0.34, "RPBE": 1.09, "ωB97M-V": 0.13}, "agreement": "The slab's 4 methods with dispersion agree on the sign, and span 0.21 eV, or 124% of r²SCAN+rVV10's value. RPBE, without dispersion, has the same sign as r²SCAN+rVV10."}, {"quantity": "reaction energy once the surface has settled", "definition": "The same equation's energy, with the surface after in the lowest form that a separate search found for the ligand on that atom. It was relaxed by DFT, at a cutoff of 570 eV throughout, and no path to it was calculated. This record's doubts don't cover that form.", "eV": {"r²SCAN+rVV10": -0.69, "rev-vdW-DF2": -0.41, "RPBE": 0.62, "HSE06-D3(BJ)": -0.56, "ωB97M-V": -0.7}, "agreement": "The slab's 4 methods with dispersion agree on the sign, and span 0.29 eV, or 42% of r²SCAN+rVV10's value. RPBE, without dispersion, has the opposite sign to r²SCAN+rVV10."}], "notes": ["Where two minima follow each other on the path, the saddle between them wasn't located. They can differ in conformation or in bonding.", "The potential also found a route to the products apart with no saddle, whose top it puts at -0.7 eV, so the gas may be able to leave without crossing this one.", "No rate is given, since the barrier or the vibrations that were calculated don't support one."], "states": {"about": "All of these are r²SCAN+rVV10's, unless a key names another method. An atom's number is its place in the cell, and a bonded neighbour is any atom within about 1.3 times the sum of the covalent radii, which at a saddle can be a mere contact. Energies count from the surface before the step, with any arriving gas far away. An imaginary wavenumber is from DFT's curvature along a direction that the optimiser's model gave, so its size is a lower limit. Stiff vibrations are the harmonic ones above 1300 cm⁻¹, of the atoms around the reacting bonds alone. A slab's gap and edges are those of the whole thin slab at its k-points, surface states and underside included, so they aren't the material's own. Where a molecule has no bound empty level, its LUMO is a state of its box. The dipole is the whole cell's, and is positive where its positive end is on top.", "in_order": [{"state": "the surface before the step", "is": "a minimum", "lengths_Å": {"F130–Mg22": 1.9, "F130–Mg24": 1.9}, "bonded_neighbours_Å": {"Mg22": "F129 1.90, F130 1.90, F97 2.03, F96 2.03, F98 2.08, F95 2.08", "Mg24": "F130 1.90, F131 1.90, F100 2.03, F99 2.03, F98 2.08, F101 2.08", "Mg47": "F111 1.91, F96 1.96, F128 1.96, F121 1.96, F118 1.96", "F130": "Mg24 1.90, Mg22 1.90"}, "bader_charges_e": {"Mg22": 1.79, "Mg24": 1.79, "Mg47": 1.8, "F130": -0.89}, "gap_eV": {"r²SCAN+rVV10": 6.8, "HSE06-D3(BJ)": 8.13}, "band_edges_from_the_vacuum_eV": {"r²SCAN+rVV10": {"highest_filled": -9.2, "lowest_empty": -2.39}, "HSE06-D3(BJ)": {"highest_filled": -10.34, "lowest_empty": -2.21}}, "dipole_e_Å": 0.0}, {"state": "the arriving gas", "is": "a molecule of C₅H₂O₂F₆", "lengths_Å": {"H145–O158": 1.01}, "stiff_vibrations_per_cm": [1449, 2885], "bonded_neighbours_Å": {"H145": "O158 1.01", "O146": "C147 1.23", "O158": "H145 1.01, C153 1.31"}, "bader_charges_e": {"H145": 0.65, "O146": -1.15, "O158": -1.16}, "homo_lumo_gap_eV": {"r²SCAN+rVV10": 3.76, "HSE06-D3(BJ)": 4.67}}, {"state": "the path's start", "is": "a minimum", "energy_eV": -1.46, "lengths_Å": {"O146–Mg47": 3.62, "H145–F130": 1.48, "H145–O158": 1.02, "F130–Mg22": 1.97, "F130–Mg24": 1.96}, "stiff_vibrations_per_cm": [1374, 2856], "bonded_neighbours_Å": {"Mg22": "F129 1.90, F130 1.97, F96 1.98, F97 2.03, F95 2.03, F98 2.04", "Mg24": "F131 1.90, F130 1.96, F99 1.99, F101 2.01, F98 2.02, F100 2.02", "Mg47": "F111 1.94, F121 1.96, F96 1.96, F118 1.98, F128 1.98, F150 2.17", "F130": "Mg24 1.96, Mg22 1.97", "H145": "O158 1.02", "O146": "C147 1.24, Mg48 2.09", "O158": "H145 1.02, C153 1.29"}, "bader_charges_e": {"Mg22": 1.79, "Mg24": 1.79, "Mg47": 1.8, "F130": -0.86, "H145": 0.69, "O146": -1.24, "O158": -1.18, "sum over the atoms from the gas": -0.04}, "gap_eV": {"r²SCAN+rVV10": 3.42, "HSE06-D3(BJ)": 4.3}, "dipole_e_Å": 0.47, "other_bonds_since_the_reactants": "Mg47–F150 and Mg48–O146 formed"}, {"state": "the saddle", "is": "a saddle", "energy_eV": -0.99, "lengths_Å": {"O146–Mg47": 2.35, "H145–F130": 1.51, "H145–O158": 1.02, "F130–Mg22": 1.98, "F130–Mg24": 1.99}, "angles_deg": {"O158–H145–F130": 159, "Mg22–F130–H145": 135, "Mg24–F130–H145": 105}, "imaginary_wavenumber_per_cm": 35, "stiff_vibrations_per_cm": [1304, 2843], "bonded_neighbours_Å": {"Mg22": "F129 1.90, F96 1.97, F130 1.98, F95 2.03, F97 2.03, F98 2.04", "Mg24": "F131 1.90, F130 1.99, F99 2.01, F98 2.02, F100 2.02, F101 2.02", "Mg47": "F121 1.97, F128 1.98, F111 1.98, F96 2.00, F118 2.00, O146 2.35", "F130": "Mg22 1.98, Mg24 1.99", "H145": "O158 1.02", "O146": "C147 1.24, Mg47 2.35, Mg48 2.47", "O158": "H145 1.02, C153 1.30"}, "bader_charges_e": {"Mg22": 1.79, "Mg24": 1.79, "Mg47": 1.8, "F130": -0.86, "H145": 0.69, "O146": -1.24, "O158": -1.21}, "gap_eV": {"r²SCAN+rVV10": 3.5, "HSE06-D3(BJ)": 4.41}, "dipole_e_Å": 0.54, "other_bonds_since_the_reactants": "Mg48–O146 formed"}, {"state": "intermediate 1", "is": "a minimum", "energy_eV": -1.56, "lengths_Å": {"O146–Mg47": 2.07, "H145–F130": 1.42, "H145–O158": 1.04, "F130–Mg22": 2.02, "F130–Mg24": 1.99}, "stiff_vibrations_per_cm": [2442], "bonded_neighbours_Å": {"Mg22": "F129 1.89, F96 1.97, F130 2.02, F95 2.03, F97 2.03, F98 2.03", "Mg24": "F131 1.89, F130 1.99, F99 1.99, F101 2.02, F100 2.02, F98 2.03", "Mg47": "F96 1.99, F128 1.99, F121 1.99, F111 1.99, F118 2.00, O146 2.07", "F130": "Mg24 1.99, Mg22 2.02", "H145": "O158 1.04", "O146": "C147 1.22, Mg47 2.07", "O158": "H145 1.04, C153 1.32, Mg48 2.12"}, "bader_charges_e": {"Mg22": 1.79, "Mg24": 1.79, "Mg47": 1.8, "F130": -0.85, "H145": 0.69, "O146": -1.23, "O158": -1.28}, "gap_eV": {"r²SCAN+rVV10": 3.5, "HSE06-D3(BJ)": 4.71}, "dipole_e_Å": 0.49, "other_bonds_since_the_reactants": "Mg48–O158 formed"}, {"state": "the path's end", "is": "no minimum, but the point to which the atoms were dragged", "energy_eV": 0.1, "lengths_Å": {"O146–Mg47": 1.95, "H145–F130": 0.92, "H145–O158": 4.64, "F130–Mg22": 6.44, "F130–Mg24": 6.51}, "other_bonds_since_the_reactants": "Mg48–O158 formed"}, {"state": "the surface after the step", "is": "a minimum", "lengths_Å": {"O146–Mg47": 1.95}, "bonded_neighbours_Å": {"Mg22": "F129 1.87, F95 1.91, F96 1.92, F98 1.98, F97 2.02", "Mg24": "F131 1.87, F101 1.91, F99 1.95, F98 1.97, F100 2.01", "Mg47": "O146 1.95, F121 1.98, F128 2.01, F118 2.01, F111 2.02, F96 2.04", "O146": "C147 1.25, Mg47 1.95", "O158": "C153 1.25, Mg48 1.95"}, "bader_charges_e": {"Mg22": 1.79, "Mg24": 1.79, "Mg47": 1.8, "O146": -1.29, "O158": -1.3}, "gap_eV": {"r²SCAN+rVV10": 3.51, "HSE06-D3(BJ)": 4.36}, "band_edges_from_the_vacuum_eV": {"r²SCAN+rVV10": {"highest_filled": -6.96, "lowest_empty": -3.45}, "HSE06-D3(BJ)": {"highest_filled": -7.44, "lowest_empty": -3.08}}, "dipole_e_Å": -0.2, "other_bonds_since_the_reactants": "Mg48–O158 formed"}, {"state": "the leaving gas", "is": "a molecule of HF", "lengths_Å": {"H145–F130": 0.92}, "stiff_vibrations_per_cm": [4093], "bonded_neighbours_Å": {"F130": "H145 0.92", "H145": "F130 0.92"}, "bader_charges_e": {"F130": -0.72, "H145": 0.72}, "homo_lumo_gap_eV": {"r²SCAN+rVV10": 9.74, "HSE06-D3(BJ)": 10.74}}]}, "structures": {"about": "Positions in Å of the reacting groups and the atoms that hold them, with the vacuum along +z. The minima and saddles are r²SCAN+rVV10's. The slab is periodic in its plane, so two bonded atoms may be printed a cell apart.", "the path's start": "Mg22 13.01 4.54 13.85; Mg24 13.01 7.63 13.80; Mg47 16.28 3.04 13.76; Mg48 16.23 6.06 13.87; F95 12.94 3.01 12.51; F96 14.99 4.52 13.72; F97 10.99 4.58 13.94; F98 12.94 6.07 12.51; F99 15.00 7.63 13.78; F100 10.98 7.58 13.91; F101 12.97 9.15 12.49; F111 16.29 3.01 11.82; F118 17.51 1.50 13.87; F121 17.51 4.55 13.84; F128 15.04 1.50 13.89; F129 13.05 3.08 15.07; F130 13.08 6.11 15.05; F131 13.01 9.07 15.04; H145 13.47 6.69 16.36; O146 15.77 5.91 15.90; C147 15.73 5.20 16.92; C148 16.70 4.00 16.95; F149 16.64 3.28 18.06; F150 16.34 3.13 15.93; F151 17.94 4.38 16.74; C152 14.96 5.41 18.08; C153 13.98 6.36 18.21; C154 13.41 6.69 19.59; F155 13.99 5.97 20.56; F156 13.62 7.99 19.86; F157 12.10 6.46 19.62; O158 13.39 7.06 17.30; H159 15.20 4.82 18.96", "the saddle": "Mg22 13.02 4.54 13.81; Mg24 13.01 7.61 13.85; Mg47 16.24 3.09 13.81; Mg48 16.25 6.02 13.73; F95 12.89 3.00 12.50; F96 14.95 4.57 13.43; F97 10.99 4.58 13.97; F98 12.88 6.10 12.52; F99 15.02 7.58 13.81; F100 10.99 7.57 13.97; F101 12.98 9.13 12.50; F111 16.30 2.99 11.83; F118 17.49 1.52 13.86; F121 17.54 4.56 13.67; F128 15.02 1.52 13.87; F129 13.13 3.09 15.04; F130 13.25 6.05 15.06; F131 13.02 9.08 15.05; H145 14.33 6.48 16.03; O146 15.96 4.51 15.66; C147 16.02 4.33 16.88; C148 16.36 2.90 17.37; F149 15.40 2.44 18.18; F150 16.45 2.07 16.32; F151 17.52 2.88 18.02; C152 15.87 5.30 17.90; C153 15.45 6.58 17.68; C154 15.63 7.65 18.75; F155 16.30 7.19 19.81; F156 16.31 8.69 18.24; F157 14.44 8.09 19.17; O158 14.88 7.09 16.63; H159 16.20 5.04 18.89", "the surface after the step": "Mg22 13.03 4.37 13.64; Mg24 13.03 7.78 13.66; Mg47 16.28 3.05 13.88; Mg48 16.29 6.05 13.82; F95 12.94 2.90 12.43; F96 14.94 4.58 13.70; F97 11.05 4.60 13.92; F98 12.95 6.09 12.66; F99 14.96 7.61 13.79; F100 11.05 7.55 13.94; F101 12.98 9.24 12.44; F111 16.24 3.01 11.86; F118 17.54 1.49 13.77; F121 17.55 4.56 13.65; F128 15.02 1.49 13.85; F129 12.99 3.07 14.99; F131 13.00 9.08 15.00; O146 16.39 3.19 15.82; C147 17.09 3.47 16.82; C148 17.60 2.26 17.62; F149 16.78 2.03 18.67; F150 17.62 1.15 16.87; F151 18.84 2.45 18.11; C152 17.40 4.74 17.33; C153 16.93 5.92 16.78; C154 17.25 7.23 17.52; F155 18.44 7.22 18.12; F156 17.23 8.28 16.66; F157 16.31 7.47 18.45; O158 16.20 6.07 15.77; H159 18.03 4.79 18.20"}, "notes_on_the_results": {"doubts": ["Another proposed path, which might be lower, came to nothing in DFT. It reacted in another way first.", "This path leaves the surface 0.86 eV above its lowest form, so its reaction energy, and any rise to its products, overstate what the exchange has to cost."]}, "run_times": ["search for a molecule's low forms with the learned potential OrbMol-v2, 2 runs (2 to 15 atoms): 16 to 82 s each on 8 vCPUs (AMD EPYC).", "search for the step's paths with the learned potential PET-MAD and D3(BJ) (159 atoms): 5,461 s on 16 vCPUs (AMD EPYC).", "r²SCAN+rVV10 relaxation, with the learned potential PET-MAD choosing the steps, 8 runs (144 to 159 atoms): 34 to 283 s each on 16 vCPUs (AMD EPYC, Intel Xeon).", "r²SCAN+rVV10 single point, with a search for lower electronic states, 12 runs (144 to 159 atoms): 70 to 449 s each on 16 vCPUs (AMD EPYC, Intel Xeon, Intel Xeon 6975P-C).", "r²SCAN+rVV10 relaxation of a molecule in the DFT code, with the learned potential PET-MAD choosing the steps, 3 runs (2 to 15 atoms): 15 to 44 s each on 8 vCPUs (AMD EPYC).", "r²SCAN+rVV10 single point of a molecule in the DFT code, with a search for lower electronic states, 4 runs (2 to 15 atoms): 14 to 38 s each on 8 vCPUs (AMD EPYC).", "r²SCAN+rVV10 search for saddles and their ends in the DFT code, with the learned potential PET-MAD choosing the steps (159 atoms): 5,329 s on 16 vCPUs (Intel Xeon).", "rev-vdW-DF2 single point of a molecule in the DFT code, with a search for lower electronic states, 3 runs (2 to 15 atoms): 14 to 22 s each on 8 vCPUs (AMD EPYC).", "RPBE single point of a molecule in the DFT code, with a search for lower electronic states, 3 runs (2 to 15 atoms): 8 to 12 s each on 8 vCPUs (AMD EPYC).", "HSE06-D3(BJ) single point of a molecule in the DFT code, with a search for lower electronic states, 2 runs (15 atoms): 17 to 19 s each on one H200.", "ωB97M-V single point of a molecule in the DFT code, with a search for lower electronic states, 2 runs (15 atoms): 18 to 22 s each on one H200.", "HSE06-D3(BJ) single point of a molecule in the DFT code, with a search for lower electronic states, 2 runs (2 atoms): 13 to 19 s each on 8 vCPUs (AMD EPYC).", "ωB97M-V single point of a molecule in the DFT code, with a search for lower electronic states, 2 runs (2 atoms): 36 to 66 s each on 8 vCPUs (AMD EPYC).", "rev-vdW-DF2 single point, with a search for lower electronic states, 3 runs (144 to 157 atoms): 40 to 76 s each on 16 vCPUs (AMD EPYC, Intel Xeon).", "RPBE single point, with a search for lower electronic states, 3 runs (144 to 157 atoms): 31 to 47 s each on 16 vCPUs (AMD EPYC).", "HSE06-D3(BJ) single point, with a search for lower electronic states (144 atoms): 545 s on 16 vCPUs (Intel Xeon).", "ωB97M-V single point, with a search for lower electronic states (144 atoms): 1,637 s on 16 vCPUs (Intel Xeon).", "rev-vdW-DF2 single points on 4 structures in the DFT code, with a search for lower electronic states (159 atoms): 342 s on 16 vCPUs (Intel Xeon).", "RPBE single points on 4 structures in the DFT code, with a search for lower electronic states (159 atoms): 759 s on 16 vCPUs (Intel Xeon).", "HSE06-D3(BJ) single points on 4 structures in the DFT code, with a search for lower electronic states (159 atoms): 74 s on one H100.", "ωB97M-V single points on 4 structures in the DFT code, with a search for lower electronic states (159 atoms): 190 s on one H100.", "r²SCAN+rVV10 force constants by finite differences in the DFT code, 5 runs (144 to 159 atoms): 626 to 1,186 s each on 16 vCPUs (AMD EPYC, AMD EPYC 9755, Intel Xeon).", "r²SCAN+rVV10 force constants by finite differences in the DFT code, 2 runs (2 to 15 atoms): 41 to 143 s each on 8 vCPUs (AMD EPYC).", "search for bound states with the learned potential PET-MAD and D3(BJ) (159 atoms): 388 s on 16 vCPUs (AMD EPYC).", "HSE06-D3(BJ) single point, with a search for lower electronic states (144 atoms): 17 s on one H100.", "ωB97M-V single point, with a search for lower electronic states, 2 runs (144 to 157 atoms): 32 to 49 s each on one H200.", "search for low forms with the learned potential PET-MAD and D3(BJ) (157 atoms): 2,932 s on 16 vCPUs (AMD EPYC).", "HSE06-D3(BJ) single point, with a search for lower electronic states (157 atoms): 21 s on one H200.", "r²SCAN+rVV10 relaxation of a molecule in the DFT code, with the learned potential OrbMol-v2 choosing the steps, 2 runs (2 to 15 atoms): 12 to 27 s each on 16 vCPUs (AMD EPYC).", "r²SCAN+rVV10 single point of a molecule in the DFT code, with a search for lower electronic states (15 atoms): 29 s on 16 vCPUs (AMD EPYC).", "rev-vdW-DF2 single point of a molecule in the DFT code, with a search for lower electronic states (15 atoms): 20 s on 16 vCPUs (AMD EPYC).", "RPBE single point of a molecule in the DFT code, with a search for lower electronic states (15 atoms): 13 s on 16 vCPUs (AMD EPYC)."]}